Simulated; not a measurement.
{"formula": "Rb2PuCl6", "space_group": "P6_3mc", "property": "a calculation that gave no result", "of": {"calculation": "the dielectric response"}, "method": {"name": "the dielectric response, for the crystal as relaxed in r²SCAN+rVV10", "program": "dft"}, "notes": ["Perturbation theory here doesn't take r²SCAN+rVV10 with spin. So this calculation moves atoms for the vibrations and the Born charges, and takes the electronic permittivity from HSE06, or failing that from PBEsol. It also repeats the whole in PBEsol, for comparison.", "The remaining notes are on the crystal's structure and ground state.", "A partly filled 5f shell has several states in r²SCAN, and a calculation can end in one that is up to 0.1 eV per atom above the lowest, with another gap and another ranking of the magnetic orders.", "r²SCAN puts the filled 5f levels of plutonium too high and the empty ones too low, so the real gap may be much wider than r²SCAN's, as it was by 1.5 to 2 eV in our tests of three dioxides.", "r²SCAN+rVV10 can choose the wrong magnetic order, or give one to a crystal that really has none."], "caution": "The crystal's structure or ground state is in some doubt; see the notes after the results.", "structure": {"cell": {"a": 7.292, "c": 11.59}, "sites": [["Rb", "2a", 0, 0, 0], ["Rb", "2b", "1/3", "2/3", 0.2487], ["Pu", "2b", "1/3", "2/3", 0.8659], ["Cl", "6c", 0.1592, 0.8408, 0.748], ["Cl", "6c", 0.5001, 0.4999, 0.9958]], "relaxed_in": "r²SCAN+rVV10", "starting_structure": "a calculated one from the Materials Project"}, "ground_state": {"method": "r²SCAN+rVV10", "program": "dft", "energy_above_hull_meV_per_atom": 0, "magnetic_order": "ferromagnetic", "kind_of_order_is_decided_in_this_method": false}, "notes_on_the_results": {"notes": ["The electrons, or their response, did not reach self-consistency.", "The remaining notes are on the crystal's structure and ground state.", "The ground state's moments on plutonium are the spins alone, without the orbital moments that spin–orbit coupling brings. The real moments on plutonium, and their order, may be quite different, or they may vanish.", "The magnetic order is undecided, since the lowest states are too close to rank with confidence.", "A distortion to a lower symmetry strains the crystal by up to 0.7% and shifts atoms by up to 0.02 Å, which is averaged out in the structure that is given."]}, "run_times": {"this_calculation": ["r²SCAN+rVV10 finite-difference Γ-point phonons with their ground state, with its SCF unconverged, 2 runs (18 atoms, 48 k-points, spin-polarised): 11 to 49 min each on 16 vCPUs (Intel Xeon)."]}}